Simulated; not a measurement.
{"formula": "Mg2CrV3O8", "space_group": "R-3", "property": "relaxed structure and formation energy", "method": {"name": "r²SCAN+U (U = 1 eV on Cr and 1 eV on V)", "program": "dft", "known_error": "On oxides and halides with a U in our tests, it missed measured formation enthalpies by 0.03 eV per atom and volumes by 1% on average. Its competing phases and elements may have used any of our builds. Put on one zero, their energies agreed within 0.13 meV per atom in nine of ten, but about one magnetic run in fifty ended in another state."}, "notes": ["A learned potential took the relaxation's first steps, and DFT finished it. No distortion of lower symmetry was looked for, except any that an order of spins or orbitals brings, so the crystal may be unstable against one.", "The hull is built from a list of measured and predicted phases of these elements, in the same method. Most of those were relaxed by a learned potential and then loosely by DFT, which in a few left the potential's cell as it was.", "The energies of the metals with a U, and of O₂, F₂ and Cl₂, each have a shift that is fitted to measured formation enthalpies.", "A label such as O1 counts that element's sites, in the structure's order.", "The formation energy is relative to hcp Mg, Cr's fitted energy, V's fitted energy and O₂'s fitted energy.", "In our tests on oxides, the gap in r²SCAN with a U missed measured ones by 0.5 eV on average, and was about as often too wide as too narrow.", "r²SCAN+U can choose the wrong magnetic order, or give one to a crystal that really has none.", "With a U, an order of the d orbitals can distort a crystal far more than it really does."], "caution": "Some of these results are doubtful; see the notes after them.", "structure": {"cell": {"a": 5.946, "c": 14.558}, "sites": [["Mg", "6c", 0, 0, 0.3745], ["Cr", "3a", 0, 0, 0], ["V", "9d", 0.5, 0, 0.5], ["O", "6c", 0, 0, 0.2388], ["O", "18f", 0.0274, 0.5053, 0.7516]], "relaxed_in": "r²SCAN+U (U = 1 eV on Cr and 1 eV on V)", "before_relaxation": {"source": "a guess, made by putting other elements into another crystal's structure, and relaxing or resizing it with learned potentials", "space_group": "R-3m", "cell": {"a": 5.914, "c": 14.61}, "sites": [["Mg", "6c", 0, 0, 0.3743], ["Cr", "3a", 0, 0, 0], ["V", "9d", 0.5, 0, 0.5], ["O", "6c", 0, 0, 0.2398], ["O", "18h", 0.1525, 0.8475, 0.085]]}}, "values": {"formation_energy_eV_per_atom": -2.678, "energy_above_hull_meV_per_atom": 2, "band_gap_eV": 1.22, "gap_is_direct": false, "least_direct_gap_eV": 1.37, "density_g_per_cm3": 4.26, "volume_Å3_per_atom": 10.61, "magnetic_order": "ferrimagnetic", "kind_of_order_is_decided_in_this_method": true, "net_moment_μB_per_formula_unit": 3.0, "dimensions_of_bonding": 3, "is_polar": false, "nearest_neighbours_Å": {"Mg–O": 1.96, "Cr–O": 2.0, "V–O": 2.0}, "neighbours": {"Mg": "4 O (3 at 1.96 and 1 at 1.97 Å) [MgO₄ tetrahedron]", "Cr": "6 O at 2.00 Å [CrO₆ octahedron, angles 86 to 94°]", "V": "6 O (2 at 2.00, 2 at 2.01 and 2 at 2.07 Å) [VO₆ octahedron, angles 84 to 96°]", "O1": "1 Mg at 1.97 Å and 3 V at 2.01 Å", "O2": "1 Mg at 1.96 Å, 2 V at 2.00 and 2.07 Å and 1 Cr at 2.00 Å"}, "shortest_distances_of_other_pairs_Å": {"Cr–V": 2.97, "V–V": 2.97, "Mg–V": 3.48, "Mg–Cr": 3.48, "Mg–Mg": 3.64}, "lowest_mixture_of_other_formulas": [{"formula": "MgV2O4", "space_group": "I4_1/a", "share_of_atoms": 0.75, "formation_energy_eV_per_atom": -2.7, "structure_is_from": "the Materials Project"}, {"formula": "MgCr2O4", "space_group": "Fd-3m", "share_of_atoms": 0.25, "formation_energy_eV_per_atom": -2.621, "structure_is_from": "the Materials Project"}], "energy_above_that_mixture_meV_per_atom": 2}, "notes_on_the_results": {"notes": ["The crystal's structure is within 0.1 Å of space group R-3m.", "The crystal's relaxation began in space group R-3m with 14 atoms in the primitive cell, and didn't keep that symmetry.", "Through its 4 O, Mg shares corners with 3 Cr and 9 V. Through its 6 O, Cr shares edges with 6 V, and corners with 6 Mg. Through its 6 O, V shares edges with 2 Cr and 4 V, and corners with 6 Mg.", "Occupations of the d shells' natural orbitals, out of 1 for each spin, with U = 1 eV on Cr and 1 eV on V: Cr, majority 0.98 × 3, 0.30 × 2 and minority 0.24 × 2, 0.10 × 2, 0.09; V, majority 0.99, 0.95, 0.27, 0.24, 0.16 and minority 0.23, 0.21, 0.10, 0.08, 0.07.", "The electrons with a U may settle in several states, and this is the lowest that a search found in this cell. The orbitals with a U have less symmetry than the starting structure, and the atoms were free to follow.", "The band gap is indirect, from the zone-boundary point k = (0, 0, 1.5) to a point near k = (0.57, −0.14, 0.43). Both edges of the gap belong to the majority spin. The least direct gap within one spin lies at a point near k = (0.23, 0.16, 1.36). Here k is in the reciprocal axes of the conventional cell."]}, "run_times": {"relaxation_and_ground_state": ["The learned potential PET-OMat, first guess at the structure, which DFT may not use (14 atoms): 10 s on 4 vCPUs (AMD EPYC).", "r²SCAN+U single point, 12 runs: from 6 s (14 atoms, 4×4×4 k-mesh, light settings) to 21 s (14 atoms, 4×4×4 k-mesh, spin-polarised, light settings) on 4 vCPUs (AMD EPYC), summing to 2.7 min.", "r²SCAN+U single point, 4 runs (28 atoms, 32 k-points, spin-polarised, light settings): 15 to 23 s each on 16 vCPUs (AMD EPYC), summing to 71 s.", "r²SCAN+U search for the lowest filling of the orbitals, 3 runs (14 atoms, 16 k-points, spin-polarised, light settings): 9 s to 2.5 min each on 4 vCPUs (AMD EPYC), summing to 3.5 min.", "r²SCAN+U relaxation (14 atoms, 4×4×4 k-mesh, spin-polarised, 6 steps): 26 s on 4 vCPUs (AMD EPYC).", "r²SCAN+U relaxation, 7 runs (spin-polarised): from 9 s (14 atoms, 4×4×4 k-mesh, 4 steps) to 42 s (28 atoms, 32 k-points, 7 steps) on 16 vCPUs (AMD EPYC), summing to 2.3 min.", "r²SCAN+U single point with band energies, 3 runs (14 atoms, 7×7×7 k-mesh, spin-polarised): from 9 s (bands at 15 k-points) to 17 s (bands at 83 k-points) on 16 vCPUs (AMD EPYC), summing to 37 s.", "Together these used 93 vCPU-minutes."]}}